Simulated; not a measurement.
{"formula": "BaCo2N2", "space_group": "I4/mcm", "property": "relaxed structure and formation energy", "method": {"name": "r²SCAN", "program": "dft", "known_error": "On magnetic metals in our tests, it missed measured formation enthalpies by 0.08 eV per atom and volumes by 2% on average. Its competing phases and elements may have used any of our builds. Put on one zero, their energies agreed within 0.13 meV per atom in nine of ten, but about one magnetic run in fifty ended in another state."}, "notes": ["A learned potential took the relaxation's first steps, and DFT finished it. No distortion of lower symmetry was looked for, except any that an order of spins or orbitals brings, so the crystal may be unstable against one.", "The hull is built from a list of measured and predicted phases of these elements, in the same method. Most of those were relaxed by a learned potential and then loosely by DFT, which in a few left the potential's cell as it was.", "In our tests the cohesive energies of 22 transition metals missed by 0.4 eV per atom on average, and a compound carries its elements' errors in proportion.", "The formation energy is relative to bcc Ba, ferromagnetic fcc Co (lower in r²SCAN than its usual form) and N₂ molecules.", "Our list of phases has no other structure of this formula, so none was compared.", "The relaxed crystal is itself among the listed phases, one from the Materials Project.", "r²SCAN puts the magnetic metals Cr, Fe and Co too low in energy beside many of their compounds, so this crystal's energy above the hull may be too high."], "caution": "Some of these results are doubtful; see the notes after them.", "values": {"formation_energy_eV_per_atom": -0.372, "energy_above_hull_meV_per_atom": 36, "cohesive_energy_eV_per_atom": 4.59, "band_gap_eV": 0.0, "states_at_fermi_level_per_eV_per_atom": 0.21, "unenhanced_sommerfeld_coefficient_mJ_per_K2_per_mol_of_atoms": 0.49, "density_g_per_cm3": 5.73, "volume_Å3_per_atom": 16.42, "magnetic_order": "antiferromagnetic", "kind_of_order_is_decided_in_this_method": false, "net_moment_μB_per_formula_unit": 0.0, "dimensions_of_bonding": 3, "is_polar": false, "nearest_neighbours_Å": {"Co–N": 1.74, "Ba–N": 3.19}, "neighbours": {"Ba": "8 N at 3.19 Å and 8 Co at 3.26 Å", "Co": "3 N (1 at 1.74 and 2 at 1.80 Å), 1 Co at 2.26 Å and 4 Ba at 3.26 Å [CoN₃ trigonal plane]", "N": "3 Co (1 at 1.74 and 2 at 1.80 Å) and 4 Ba at 3.19 Å"}, "lowest_mixture_of_other_formulas": [{"formula": "BaN2", "space_group": "C2/c", "share_of_atoms": 0.6, "formation_energy_eV_per_atom": -0.68, "structure_is_from": "the Materials Project"}, {"formula": "Co", "share_of_atoms": 0.4}], "energy_above_that_mixture_meV_per_atom": 36}, "structure": {"cell": {"a": 6.039, "c": 9.005}, "sites": [["Ba", "4a", 0, 0, 0.25], ["Co", "8h", 0.132, 0.632, 0], ["N", "8h", 0.3361, 0.8361, 0]], "relaxed_in": "r²SCAN", "before_relaxation": {"source": "a calculated one from the Materials Project", "space_group": "I4/mcm", "cell": {"a": 6.037, "c": 9.073}, "sites": [["Ba", "4a", 0, 0, 0.25], ["Co", "8h", 0.1321, 0.6321, 0], ["N", "8h", 0.3361, 0.8361, 0]]}}, "notes_on_the_results": {"notes": ["The states at the Fermi level are averaged over about 0.1 eV. Its bands overlap so little that this average may be what gives it most of them, so they and the Sommerfeld coefficient are only rough.", "Through its 8 N, Ba shares faces with 2 Ba, edges with 4 Ba and 8 Co, and corners with 8 Ba and 8 Co. Through its 3 N, Co shares edges with 4 Ba and 1 Co, and corners with 4 Ba and 4 Co (Co–N–Co 141°).", "The magnetic order is undecided, since the lowest states are too close to rank with confidence. DFT often gives a metal weak moments that the real one lacks, so this one's may not be real.", "In its magnetic order, a distortion strains the crystal by up to 0.6% and shifts atoms by up to 0.04 Å, which is averaged out in the structure that is given.", "It has no gap, as the valence and conduction bands overlap, by at least 0.18 eV.", "Without a U, r²SCAN may turn an insulating nitride with moments into a metal: in our tests HSE06 opened a gap of over 0.3 eV in 12 of 40 such metals."]}, "run_times": {"relaxation_and_ground_state": ["r²SCAN single point, 10 runs (10 atoms): from 10 s (75 k-points, spin-polarised) to 40 s (245 k-points, spin-polarised, light settings) on 4 vCPUs (AMD EPYC), summing to 3.2 min.", "r²SCAN single point, 10 runs (spin-polarised): from 10 s (20 atoms, 150 k-points, light settings) to 27 s (10 atoms, 8×8×8 k-mesh) on 16 vCPUs (AMD EPYC), summing to 2.7 min.", "r²SCAN relaxation, 2 runs (10 atoms, 6×6×6 k-mesh, 5 steps): 16 to 17 s each on 4 vCPUs (AMD EPYC).", "r²SCAN relaxation, 4 runs (10 atoms): from 10 s (8×8×8 k-mesh, 4 steps) to 44 s (6×6×6 k-mesh, spin-polarised, 6 steps) on 16 vCPUs (AMD EPYC), summing to 2.3 min.", "r²SCAN single point with band energies, 4 runs (10 atoms, 8×8×8 k-mesh, spin-polarised): from 28 s (bands at 37 k-points) to 59 s (bands at 680 k-points) on 16 vCPUs (AMD EPYC), summing to 2.6 min.", "Together these used 2.3 vCPU-hours."]}}